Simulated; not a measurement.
{"formula": "LaMgNi2", "space_group": "P6_3/mmc", "property": "optical response and colour of a metal", "method": {"name": "r²SCAN", "program": "dft", "known_error": "In our tests on 21 metals, its reflectance near 633 nm missed the measured one by 4 percentage points in the median, but by 19 to 28 in copper, TiN and AuAl₂, and in an earlier test by 38 in VN."}, "notes": ["The spectrum is that of independent particles, without local fields or spin–orbit coupling. The free electrons' damping isn't calculated, but taken as 0.1 eV. The transitions between bands are smeared by 0.1 eV, and their lifetimes, which would smooth peaks and dips, are left out.", "A reflectance is a flat surface's at normal incidence, and the colour is that of its mirror reflection in daylight. They and ε are means over polarisations. The film is free-standing and has that mean ε, and the sunlight is AM1.5G. The sphere is far smaller than the wavelength, and a value for a range is a mean over photon energy.", "r²SCAN misplaces the f levels of La, so the transitions from or to them are unreliable.", "The lowest plasmon is taken as the first energy at which ε₁ rises through zero with an ε₂ under 2, or under 5 if that zero is sharp. The strongest peak of energy loss can lie far higher. Over 8 eV ε₁ often grazes zero, so the plasmon can be many eV wide, and another zero could have counted. Its energy hasn't been tested against measurement."], "structure": {"cell": {"a": 4.403, "c": 9.311}, "sites": [["La", "2c", "1/3", "2/3", 0.25], ["Mg", "2a", 0, 0, 0], ["Ni", "4f", "1/3", "2/3", 0.544]], "relaxed_in": "r²SCAN", "starting_structure": "a calculated one from the Alexandria database"}, "values": {"unscreened_plasma_energy_of_free_electrons_eV": 3.35, "least_unscreened_plasma_energy_over_polarisations_eV": 2.96, "polarisation_of_plasmon_and_onset": "across c", "lowest_plasmon_eV": 11.29, "interband_onset_eV": null, "reflectance_percent": {"450 nm": 51, "550 nm": 57, "633 nm": 57, "650 nm": 57}, "permittivity_at_633_nm": {"ε1": -3.3, "ε2": 21}, "interband_ε2": {"0.5 eV": 82, "0.75 eV": 40, "1 eV": 22, "1.25 eV": 21, "1.5 eV": 21, "2 eV": 21, "3 eV": 11, "5 eV": 5.6}, "plasmonic_quality_−ε1/ε2_at_633_nm": 0.16, "colour_CIELAB": {"L*": 80, "a*": 0, "b*": 5, "C*": 5}, "sunlight_absorbed_by_an_opaque_piece_percent": 41, "daylight_through_a_10_nm_film_percent": 26, "width_of_hyperbolic_range_eV": 0.0, "absorption_of_a_small_sphere_in_water_um2_per_um3": {"400 to 700 nm": 19, "700 to 1350 nm": 6.0}, "mean_interband_ε2_from_800_to_2500_nm": 34}, "ground_state": {"method": "r²SCAN", "program": "dft", "energy_above_hull_meV_per_atom": 67, "magnetic_order": "none"}, "notes_on_the_results": {"notes": ["The free electrons' plasma energy is 3.35 eV (3.5 across c and 3.0 along c). The plasmon is given for light polarised across c, where the crystal conducts best. That polarisation's ε₁ first rises through zero at 7.39 eV, but with an ε₂ of 2.3 that is too damped to count as a plasmon. With such a loss a zero counts only if its width is under a fifth of its energy, and this one's width is 4.76 eV. The lowest zero that is sharp, or has little loss, is the plasmon at 11.29 eV.", "For light polarised across c, the ε₂ of the transitions between bands is already over 1 at 0.3 eV, the lowest energy that is looked at, so no onset is given. A clear window, in which it stays under 1 just above the plasmon, is looked for only where the plasmon lies under 5 eV.", "At 633 nm, depending on the polarisation, it reflects 55% across c and 62% along c, a contrast of 7 points.", "The absorption of a small sphere of it in water has no strong, clear peak between 0.5 and 5 eV, but rises to 109 μm² per μm³ by 5 eV. The sphere's plasmon needs ε₁ near −3.5 and a small ε₂.", "From 0.69 eV to 1.86 eV, ε₁ is negative for one polarisation and positive for another, and that is the widest of several such stretches. But to count as hyperbolic it has to be larger in size than ε₂ in both, and no such range is 0.05 eV wide. Within that stretch it comes nearest at 1.11 eV, where ε is −17 + 21i across c and 18 + 21i along c.", "The remaining notes are on the crystal's structure and ground state.", "Another structure of this formula, one from Alexandria in space group Pnma, lies 31 meV per atom below the crystal."]}, "run_times": {"this_property": ["r²SCAN single point with independent-particle optics (8 atoms, 500 k-points, 148 bands, k·p interpolation between the k-points): 2.7 min on 4 vCPUs (Intel Xeon)."]}}